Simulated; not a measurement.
{"material": "amorphous SiO₂/largely crystalline HfO₂ with an oxide layer of 75% Li and 25% Th", "family": "dipole layers between amorphous silica and largely crystalline hafnia", "design": {"dopant": "Th", "codopant": "Li", "share": 75}, "added_cations_1e14_per_cm2": {"Li": 5.44, "Th": 1.81}, "method": "Learned potentials made this structure. NEP89 quenched the two films, and PET-MAD relaxed them, and then, with every mass set to 25 u, melted the middle of the stack at 5000 K, held it at 3200 K for 4.5 ps, cooled it to 1400 K in 9 ps and then to 100 K, and relaxed it. r²SCAN at 500 eV (PAW, Γ point, dipole correction) then relaxed it for up to 12 steps, towards 0.12 eV/Å. Atoms tagged 0 stayed where the potentials put them, and those tagged 2 moved as one body. The undoped stacks' and crystalline oxides' values were calculated beforehand in the DFT code, with the same PAW files. A threshold shift is the vacuum step of a blank, which is the same stack with a layer of HfO₂, less this stack's.", "check_against_measurements": "This method missed its check: for six elements, differences between mean shifts were 0.32 V off, where 0.25 was allowed and predicting no change gives 0.44. That supports a large change's direction, and not its size. The other quantities are unchecked. No measured shift was compared for Li. No measured shift was compared for Th.", "limits": "There is no silicon channel, gate metal or fixed charge, and the layer was put at the interface by hand. The potentials have no explicit long-range electrostatics. PET-MAD's energies favour large dipoles more than r²SCAN's do, so it probably exaggerates differences between layers. The slab's free faces can set its gap. The melt's height is fixed by an assumed volume for each oxide, which the added thickness mostly repeats.", "note": "This is one small glass. Its step scatters from glass to glass by 0.6 to 1.2 V, depending on the layer, so only the mean of many is a prediction. A state's shares are as the DFT code divides it among the atoms, and another division would give other shares.", "zero_of_the_shifts": "The blank only adds HfO₂ to HfO₂, which should shift nothing, yet its vacuum step lies 0.26 ± 0.05 V from that of the stack with no layer, for an unknown cause. So the zero of these shifts is unsure by about that much, and those from the blank were mostly more negative than the measured ones.", "threshold_shift_of_all_cells_V": {"mean": -0.895, "standard_error": 0.072, "cells": 128, "mean_from_the_stack_with_no_layer": -0.631}, "r2SCAN": {"vacuum_step_hafnia_less_silica_eV": -2.025, "slab_gap_eV": 3.688, "highest_filled_state_shares": {"Si": 0.05, "O": 0.93, "Hf": 0.0, "Th": 0.0, "Li": 0.02}, "lowest_empty_state_shares": {"Si": 0.0, "O": 0.39, "Hf": 0.61, "Th": 0.0, "Li": 0.0}, "threshold_shift_V": 0.331, "largest_force_left_eV_per_angstrom": 0.089, "dopants": {"Li": {"effective_coordination_number": 2.9, "oxygen_bond_angstrom": 1.948, "share_of_its_oxygens_on_Si": 0.61, "share_of_its_oxygens_on_Hf": 0.61}, "Th": {"effective_coordination_number": 5.39, "oxygen_bond_angstrom": 2.322, "share_of_its_oxygens_on_Si": 0.27, "share_of_its_oxygens_on_Hf": 0.73}}, "Si_O_Si_bridges": 42, "oxygens_on_one_Si": 12, "O_O_bonds": 0}, "structure_from_the_learned_potentials": {"cell_angstrom": [10.5, 10.5, 28.0], "elements": "Si O O O O O Si O O O O O Si Si O Si O O O Si O O O Si O Si Si Si O O Si Si O Si Si Si O O O Si Si O Si O O Si O O O O O Si O Si O O O O Si O Si O Si O O O O O O O O O O O O O O O Hf Hf O O O O O Hf Hf Hf Hf O O O O O O O Hf O Hf Hf O Hf O Hf Hf O O O O O Hf O O O O O O Hf O O O Hf O O Hf Hf O Hf O O Hf O Hf Hf O Hf O O O O O O Hf Hf Th O Li Li Li Li O O O Li O Th Li O O", "tags": "110111110011111110000100100001110110001000001000001010101010001011100111111222121221212111212211212222212221112112122112121111122212212211122211111111111111111", "positions_angstrom": [[0.859, 1.328, 11.363], [4.702, 8.192, 11.68], [5.498, 1.942, 7.745], [7.158, 8.89, 15.444], [1.015, 10.272, 11.618], [2.701, 6.35, 10.669], [1.884, 6.106, 9.23], [1.265, 4.497, 13.094], [8.62, 5.064, 6.646], [3.021, 6.167, 7.952], [0.132, 2.121, 12.596], [7.022, 4.388, 11.449], [5.734, 7.677, 10.586], [5.814, 3.995, 12.488], [5.158, 6.295, 9.897], [9.313, 6.605, 13.377], [7.063, 7.096, 11.341], [2.45, 4.68, 5.743], [6.457, 4.384, 7.974], [3.416, 8.642, 6.207], [3.221, 0.674, 7.385], [8.146, 5.743, 9.318], [1.993, 8.897, 7.002], [6.089, 3.212, 6.923], [1.442, 5.439, 15.507], [8.752, 9.887, 7.268], [2.376, 6.126, 6.437], [6.188, 8.374, 7.757], [5.011, 3.895, 5.92], [4.054, 1.435, 9.827], [4.084, 5.514, 10.805], [3.756, 2.563, 10.945], [9.232, 0.253, 5.968], [7.834, 5.727, 10.919], [1.625, 5.886, 13.952], [0.744, 7.982, 7.529], [3.233, 3.182, 7.738], [9.786, 8.64, 7.44], [1.109, 7.606, 9.089], [7.53, 5.58, 7.762], [8.826, 3.444, 6.547], [0.48, 1.343, 7.586], [0.002, 1.269, 6.026], [3.533, 9.895, 5.176], [0.901, 4.916, 9.393], [3.462, 3.5, 6.139], [7.404, 2.807, 6.075], [4.726, 8.61, 7.14], [8.807, 0.345, 8.587], [3.287, 2.171, 5.232], [8.987, 10.466, 14.184], [3.953, 1.818, 8.287], [2.272, 2.186, 11.382], [2.821, 0.724, 5.779], [4.736, 5.239, 12.302], [9.991, 2.781, 5.619], [3.81, 4.018, 10.256], [9.069, 2.975, 8.089], [7.827, 9.347, 14.009], [6.768, 6.92, 7.339], [9.789, 1.638, 8.646], [0.836, 6.633, 6.599], [0.997, 2.972, 13.687], [7.237, 9.408, 7.094], [4.991, 2.59, 12.032], [10.452, 1.801, 10.096], [9.179, 5.825, 11.882], [3.229, 7.18, 5.526], [1.272, 0.677, 5.265], [0.424, 6.917, 13.513], [5.704, 1.752, 17.778], [6.138, 8.638, 9.354], [1.202, 4.174, 18.283], [9.101, 5.521, 19.233], [0.051, 1.742, 17.513], [9.983, 5.486, 22.775], [1.926, 5.491, 22.814], [7.494, 3.743, 21.006], [9.709, 1.211, 15.653], [0.778, 0.236, 22.395], [4.943, 1.31, 14.89], [10.02, 3.735, 20.817], [1.927, 8.985, 22.814], [8.644, 8.07, 13.365], [4.728, 5.497, 22.756], [9.914, 0.279, 18.709], [3.358, 8.99, 21.279], [9.848, 3.668, 18.532], [2.448, 5.223, 17.249], [3.466, 8.941, 19.081], [4.729, 1.997, 22.757], [0.637, 9.251, 18.365], [10.02, 7.237, 20.818], [4.769, 7.242, 20.797], [3.75, 3.697, 16.891], [8.715, 1.996, 19.221], [8.611, 5.493, 21.302], [6.309, 4.244, 17.182], [8.611, 1.993, 21.302], [0.778, 7.238, 22.396], [7.496, 7.245, 21.006], [6.019, 0.245, 22.389], [4.728, 8.994, 22.753], [3.059, 0.759, 15.146], [0.78, 3.737, 22.396], [2.24, 0.237, 20.996], [4.768, 3.74, 20.801], [8.68, 10.478, 17.149], [1.263, 6.831, 17.9], [6.547, 6.926, 17.791], [6.021, 3.744, 22.389], [8.984, 4.346, 16.926], [8.94, 7.286, 17.011], [7.168, 5.495, 22.819], [3.607, 2.056, 19.229], [2.243, 3.74, 20.999], [9.983, 8.993, 22.773], [7.544, 8.777, 17.377], [6.257, 3.706, 13.985], [1.93, 1.986, 22.814], [6.163, 6.342, 15.016], [6.021, 7.245, 22.386], [7.807, 2.01, 15.819], [3.41, 9.342, 14.749], [4.782, 7.371, 18.599], [7.557, 5.738, 16.342], [5.848, 9.337, 18.287], [3.36, 1.99, 21.282], [7.171, 1.996, 22.824], [7.492, 0.246, 21.007], [4.832, 3.563, 18.527], [7.168, 8.996, 22.82], [3.359, 5.492, 21.281], [4.463, 0.31, 18.622], [2.24, 7.24, 20.994], [8.61, 8.996, 21.3], [8.723, 8.922, 19.185], [8.822, 5.699, 14.603], [3.886, 5.462, 18.997], [4.767, 0.243, 20.8], [9.988, 1.987, 22.77], [10.019, 0.233, 20.815], [10.029, 7.253, 18.715], [6.044, 2.738, 15.729], [2.047, 8.715, 16.754], [6.511, 9.68, 13.165], [7.562, 1.56, 17.722], [10.117, 4.645, 15.532], [0.292, 4.622, 11.079], [5.711, 0.844, 13.162], [0.988, 0.012, 15.368], [2.383, 2.284, 14.082], [3.7, 7.114, 16.924], [0.204, 9.847, 13.38], [10.492, 2.938, 14.945], [4.962, 7.766, 13.932], [1.697, 8.739, 10.755], [3.164, 0.252, 17.1], [3.001, 6.641, 13.791]]}, "structure_after_r2SCAN": {"cell_angstrom": [10.5, 10.5, 28.0], "elements": "Si O O O O O Si O O O O O Si Si O Si O O O Si O O O Si O Si Si Si O O Si Si O Si Si Si O O O Si Si O Si O O Si O O O O O Si O Si O O O O Si O Si O Si O O O O O O O O O O O O O O O Hf Hf O O O O O Hf Hf Hf Hf O O O O O O O Hf O Hf Hf O Hf O Hf Hf O O O O O Hf O O O O O O Hf O O O Hf O O Hf Hf O Hf O O Hf O Hf Hf O Hf O O O O O O Hf Hf Th O Li Li Li Li O O O Li O Th Li O O", "tags": "110111110011111110000100100001110110001000001000001010101010001011100111111222121221212111212211212222212221112112122112121111122212212211122211111111111111111", "positions_angstrom": [[0.861, 1.441, 11.38], [4.658, 8.297, 11.636], [5.498, 1.942, 7.745], [7.083, 9.096, 15.386], [0.995, 10.392, 11.701], [2.68, 6.383, 10.655], [1.872, 6.121, 9.222], [1.177, 4.729, 13.027], [8.62, 5.064, 6.646], [3.021, 6.167, 7.952], [0.116, 2.317, 12.548], [7.028, 4.486, 11.43], [5.697, 7.752, 10.568], [5.808, 4.113, 12.452], [5.134, 6.37, 9.871], [9.258, 6.847, 13.33], [7.016, 7.18, 11.336], [2.45, 4.68, 5.743], [6.457, 4.384, 7.974], [3.416, 8.642, 6.207], [3.221, 0.674, 7.385], [8.143, 5.794, 9.312], [1.993, 8.897, 7.002], [6.089, 3.212, 6.923], [1.375, 5.672, 15.444], [8.752, 9.887, 7.268], [2.376, 6.126, 6.437], [6.188, 8.374, 7.757], [5.011, 3.895, 5.92], [4.05, 1.476, 9.835], [4.07, 5.572, 10.775], [3.769, 2.631, 10.928], [9.232, 0.253, 5.968], [7.818, 5.833, 10.904], [1.564, 6.109, 13.888], [0.744, 7.982, 7.529], [3.233, 3.182, 7.738], [9.786, 8.64, 7.44], [1.098, 7.62, 9.088], [7.53, 5.58, 7.762], [8.826, 3.444, 6.547], [0.48, 1.343, 7.586], [0.002, 1.269, 6.026], [3.533, 9.895, 5.176], [0.885, 4.938, 9.397], [3.462, 3.5, 6.139], [7.404, 2.807, 6.075], [4.726, 8.61, 7.14], [8.807, 0.345, 8.587], [3.287, 2.171, 5.232], [8.88, 10.715, 14.15], [3.953, 1.818, 8.287], [2.298, 2.253, 11.404], [2.821, 0.724, 5.779], [4.708, 5.325, 12.271], [9.991, 2.781, 5.619], [3.823, 4.074, 10.218], [9.069, 2.975, 8.089], [7.75, 9.568, 13.952], [6.768, 6.92, 7.339], [9.789, 1.638, 8.646], [0.836, 6.633, 6.599], [0.919, 3.213, 13.647], [7.237, 9.408, 7.094], [5.012, 2.688, 12.01], [10.464, 1.814, 10.082], [9.154, 6.005, 11.87], [3.229, 7.18, 5.526], [1.272, 0.677, 5.265], [0.371, 7.16, 13.466], [5.612, 2.042, 17.755], [6.136, 8.692, 9.339], [1.118, 4.465, 18.241], [9.001, 5.827, 19.192], [-0.038, 2.019, 17.463], [9.886, 5.8, 22.73], [1.829, 5.806, 22.77], [7.398, 4.057, 20.962], [9.606, 1.476, 15.602], [0.681, 0.55, 22.35], [4.877, 1.551, 14.876], [9.924, 4.049, 20.773], [1.831, 9.299, 22.77], [8.602, 8.323, 13.288], [4.631, 5.812, 22.711], [9.812, 0.575, 18.661], [3.262, 9.304, 21.235], [9.759, 3.97, 18.486], [2.359, 5.516, 17.209], [3.363, 9.252, 19.05], [4.633, 2.311, 22.713], [0.526, 9.534, 18.346], [9.923, 7.551, 20.774], [4.672, 7.556, 20.753], [3.674, 4.014, 16.856], [8.62, 2.297, 19.176], [8.514, 5.807, 21.258], [6.237, 4.514, 17.16], [8.514, 2.307, 21.257], [0.682, 7.552, 22.352], [7.4, 7.559, 20.962], [5.922, 0.56, 22.345], [4.631, 9.309, 22.709], [2.993, 1.003, 15.071], [0.683, 4.051, 22.352], [2.143, 0.552, 20.952], [4.671, 4.055, 20.757], [8.584, 10.761, 17.098], [1.125, 7.118, 17.798], [6.44, 7.226, 17.751], [5.924, 4.058, 22.344], [8.905, 4.638, 16.89], [8.835, 7.594, 16.983], [7.071, 5.809, 22.774], [3.51, 2.364, 19.184], [2.146, 4.055, 20.955], [9.887, 9.308, 22.729], [7.437, 9.075, 17.333], [6.248, 3.879, 13.954], [1.833, 2.301, 22.769], [6.053, 6.535, 14.982], [5.924, 7.559, 22.342], [7.728, 2.297, 15.812], [3.318, 9.578, 14.698], [4.676, 7.69, 18.552], [7.455, 6.029, 16.309], [5.724, 9.628, 18.218], [3.263, 2.304, 21.238], [7.074, 2.311, 22.78], [7.396, 0.561, 20.963], [4.744, 3.873, 18.489], [7.071, 9.31, 22.775], [3.262, 5.806, 21.237], [4.354, 0.618, 18.572], [2.143, 7.554, 20.95], [8.514, 9.31, 21.256], [8.599, 9.229, 19.144], [8.746, 5.99, 14.577], [3.769, 5.772, 18.963], [4.67, 0.557, 20.756], [9.891, 2.301, 22.726], [9.922, 0.548, 20.77], [9.921, 7.562, 18.669], [5.961, 2.993, 15.715], [1.927, 9.01, 16.705], [6.425, 9.884, 13.114], [7.475, 1.867, 17.702], [10.016, 4.902, 15.48], [0.242, 4.808, 11.092], [5.697, 1.082, 13.15], [0.889, 0.254, 15.325], [2.314, 2.586, 14.097], [3.6, 7.429, 16.879], [0.112, 10.043, 13.401], [10.368, 3.195, 14.867], [4.877, 8.001, 13.898], [1.528, 8.806, 10.782], [3.087, 0.535, 17.027], [2.958, 6.824, 13.71]]}, "run_times": ["melt and quench of 2 cells with the learned potential PET-MAD, 64 runs (159 atoms): 2,558 to 6,768 s each on 4 vCPUs (AMD EPYC, Intel Xeon).", "r²SCAN relaxation, 128 runs (159 atoms): 116 to 1,027 s each on 16 vCPUs (AMD EPYC, Intel Xeon).", "HSE06 single point, 4 runs (159 atoms): 545 to 753 s each on 16 vCPUs (Intel Xeon)."]}